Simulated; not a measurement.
{"formula": "CsAgBaBr4", "space_group": "P2_1/m", "property": "electric field gradients and quadrupole couplings", "method": {"name": "r²SCAN+rVV10", "program": "dft", "known_error": "In our tests on 74 crystals, 83 quadrupole couplings of various elements lay typically 10% from the measured ones, and within 25% four times in five, though small ones can be far off."}, "notes": ["The gradients are for atoms at rest. Vzz is the tensor's principal value of largest size. A coupling is the size of eQVzz/h, for the isotope's tabulated quadrupole moment Q (Stone, IAEA, INDC(NDS)-0833, 2021). A site's number counts its element's sites in the structure's order.", "The remaining notes are on the crystal's structure and ground state.", "r²SCAN+rVV10 puts Cu's and Ag's filled d levels too high, so such a compound's gap is typically 1 to 2 eV too narrow, and can close."], "caution": "Some of these results are doubtful; see the notes after them.", "values": {"sites": {"Cs": {"Vzz_1e21_V_per_m2": -4.11, "asymmetry": 0.24, "isotope": "133Cs", "quadrupole_coupling_size_MHz": 0.34, "highest_NQR_line_MHz": 0.073}, "Ag": {"Vzz_1e21_V_per_m2": -3.77, "asymmetry": 0.17}, "Ba": {"Vzz_1e21_V_per_m2": -6.55, "asymmetry": 0.94, "isotope": "137Ba", "quadrupole_coupling_size_MHz": 37.4, "highest_NQR_line_MHz": 21.3}, "Br1": {"Vzz_1e21_V_per_m2": 10.9, "asymmetry": 0.36, "Vzz_axis": "towards a neighbouring Ag", "isotope": "79Br", "quadrupole_coupling_size_MHz": 81.3, "highest_NQR_line_MHz": 41.5}, "Br2": {"Vzz_1e21_V_per_m2": 16.5, "asymmetry": 0.2, "Vzz_axis": "towards a neighbouring Ag", "isotope": "79Br", "quadrupole_coupling_size_MHz": 123, "highest_NQR_line_MHz": 62.0}, "Br3": {"Vzz_1e21_V_per_m2": 6.57, "asymmetry": 0.44, "Vzz_axis": "at 17° to its shortest bond (to Ag)", "isotope": "79Br", "quadrupole_coupling_size_MHz": 49.0, "highest_NQR_line_MHz": 25.3}}}, "structure": {"cell": {"a": 7.306, "b": 7.383, "c": 9.888, "beta": 110.47}, "sites": [["Cs", "2e", 0.2304, 0.25, 0.0562], ["Ag", "2e", 0.7707, 0.25, 0.691], ["Ba", "2e", 0.2391, 0.25, 0.5577], ["Br", "2e", 0.5677, 0.25, 0.409], ["Br", "2e", 0.5903, 0.25, 0.8753], ["Br", "4f", 0.035, 0.5146, 0.7236]], "relaxed_in": "r²SCAN+rVV10", "starting_structure": "a calculated one from the Alexandria database"}, "ground_state": {"method": "r²SCAN+rVV10", "program": "dft", "energy_above_hull_meV_per_atom": 38, "magnetic_order": "none"}, "notes_on_the_results": {"notes": ["By Löwdin's projections, Br1's p orbital along the axis of Vzz holds 1.77 electrons, and the two across it 1.85 each on average; Br2's p orbital along the axis of Vzz holds 1.75 electrons, and the two across it 1.86 each on average; Br3's p orbital along the axis of Vzz holds 1.81 electrons, and the two across it 1.82 each on average. These counts move charge from anions to cations, so they compare only between sites with like neighbours, and to about 0.03 electron. In our tests an imbalance of under 0.2 electron followed the gradient poorly.", "Where the asymmetry is near 1, Vzz's sign and axis say little."]}, "run_times": {"this_property": ["r²SCAN+rVV10 single point with electric field gradients (14 atoms, 80 k-points): 9 s on 16 vCPUs (Intel Xeon).", "r²SCAN+rVV10 single point (14 atoms, 80 k-points): 15 s on 16 vCPUs (Intel Xeon).", "Together these used 6.4 vCPU-minutes."]}}